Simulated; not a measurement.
{"formula": "Pt4B", "space_group": "P4/nmm", "property": "electric field gradients and quadrupole couplings", "method": {"name": "r²SCAN", "program": "our DFT code", "known_error": "In our tests on 74 crystals, 83 quadrupole couplings of various elements lay typically 10% from the measured ones, and within 25% four times in five, though small ones can be far off."}, "notes": ["The gradients are for atoms at rest. Vzz is the tensor's principal value of largest size. A coupling is the size of eQVzz/h, for the isotope's tabulated quadrupole moment Q (Stone, IAEA, INDC(NDS)-0833, 2021). A site's number counts its element's sites in the structure's order. The gradients are calculated with harder PAW data than usual, which can change the gradients at elements other than Pt by about a tenth.", "Spin–orbit coupling is left out, which can move the gradients at and beside Pt. In our tests it moved some heavy elements' by next to nothing, and Bi's in Bi₂Se₃ by over half."], "caution": "Some of these results are doubtful; see the notes after them.", "structure": {"origin_choice": 2, "cell": {"a": 3.815, "c": 9.567}, "sites": [["Pt", "2a", 0.75, 0.25, 0], ["Pt", "2c", 0.25, 0.25, 0.4953], ["Pt", "4f", 0.75, 0.25, 0.2774], ["B", "2c", 0.25, 0.25, 0.1442]], "relaxed_in": "r²SCAN", "starting_structure": "a calculated one from the Open Quantum Materials Database"}, "values": {"sites": {"B": {"Vzz_1e21_V_per_m2": 0.13, "asymmetry": 0.0, "isotope": "11B", "quadrupole_coupling_size_MHz": 0.13, "highest_NQR_line_MHz": 0.065}}}, "ground_state": {"method": "r²SCAN", "program": "our DFT code", "energy_above_hull_meV_per_atom": 61, "magnetic_order": "none"}, "repeats": [{"of": "a calculation of field gradients", "report": ["Electric field gradients at Pt, by VASP in r²SCAN, for the crystal at rest. Vzz is the tensor's principal value of largest size, in 10²¹ V/m², and η its asymmetry. Every atom is held where it was in our DFT code's calculation of the field gradients.", "Pt1: Vzz = −3.17 along c and η = 0.", "Pt2: Vzz = +4.06 along c and η = 0. A coarser mesh of k-points changes it by 9%.", "Pt3: Vzz = −8.47 at right angles to c and η = 0.91.", "Of these sites Pt3 counts, since its gradient is the largest.", "Vzz at other sites: B +0.14.", "Spin–orbit coupling is left out, which can move the gradients at and beside Pt.", "In our tests in r²SCAN, gradients of over 10²¹ V/m² differed between the two codes by 2.5% in the median, and by 14% or more at one site in ten. At Pt, our DFT code's come from harder PAW data than its usual ones.", "The number of sites follows from the structure, which the repeat holds, so it isn't checked."]}], "notes_on_the_results": {"notes": ["At Pt1, a coarser mesh of k-points changes the gradient by 5%.", "At Pt2, a coarser mesh of k-points changes the gradient by 20%.", "By Löwdin's projections, Pt1's d orbitals hold 8.82 electrons, and dxy + dx²−y² − (dxz + dyz)/2 − dz² is +0.04, with z along the axis of Vzz; Pt2's d orbitals hold 9.00 electrons, and dxy + dx²−y² − (dxz + dyz)/2 − dz² is −0.07, with z along the axis of Vzz; Pt3's d orbitals hold 8.88 electrons, and dxy + dx²−y² − (dxz + dyz)/2 − dz² is +0.13, with z along the axis of Vzz. These counts move charge from anions to cations, so they compare only between sites with like neighbours, and to about 0.03 electron. A positive imbalance makes Vzz more positive, but uneven p orbitals, which aren't counted, often outweigh it.", "The gradient at Pt1, Pt2 and Pt3 is what is left of large parts that cancel. In our repeats of gradients over 0.3 × 10²¹ V/m² that passed our other checks, our DFT code's and VASP's sizes differed by over a quarter at 3 of 36 sites of Pd and 12 of 55 of Pt.", "At B, a coarser mesh of k-points may change the gradient by up to a quarter, or by 0.04 × 10²¹ V/m² where it is small.", "The remaining notes are on the crystal's structure and ground state.", "Another structure of this formula, one from our own calculations in space group Pmma, lies 44 meV per atom below the crystal."]}, "run_times": {"this_property": ["Our DFT code, r²SCAN single point with electric field gradients (10 atoms, 2,700 k-points, 800 eV cutoff): 32 s on 16 vCPUs (AMD EPYC).", "Our DFT code, r²SCAN single point with electric field gradients (10 atoms, 1,352 k-points, 800 eV cutoff): 45 s on 4 vCPUs (AMD EPYC).", "Our DFT code, r²SCAN single point (10 atoms, 648 k-points): 22 s on 4 vCPUs (AMD EPYC).", "Together these used 13 vCPU-minutes."]}}